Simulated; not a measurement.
{"material": "amorphous Hf₀.₆Mg₀.₄O₁.₆ on GaN", "family": "amorphous insulators on GaN and silicon carbide", "design": {"channel": "GaN", "host": "Hf", "guest": "Mg", "share": 0.4, "nitrogen": 0}, "what": "one cell of amorphous Hf₀.₆Mg₀.₄O₁.₆", "formula": "Hf24Mg16O64", "method": "Quenched from the melt with the learned potential PET-MAD, which also gave the vibrations, and relaxed with its cell in r²SCAN (our DFT code). The gap with vibrations is from one snapshot, so its difference from the gap at rest is noisy. A gap is at Γ. It passes over one filled level for every 20 anions, and up to as many empty ones that are spread over fewer than ten atoms. The optical permittivity is from r²SCAN in VASP.", "check_against_measurements": {"summary": "Barriers for holes were compared with 18 photoemission values from three groups, mostly of simple oxides on GaN. A change of insulator within one group's values was 0.63 eV off, against 1.03 eV for predicting no change, but among the metal oxides alone it was hardly better than predicting no change. Barriers for electrons failed the same check (1.6 eV off, no better than no change), and oxynitrides, the interface's own dipole and the other properties are unchecked.", "properties": {"barrier for holes": {"bar": "missed, with an error in a change of 0.63 eV, where 0.5 was allowed and predicting no change gives 1.03", "least_change_taken_as_resolved": "0.65 eV"}}, "failed": {"barrier for electrons": "an error in a change of 1.63 eV, against a bar of 0.50 and 1.60 for predicting no change"}}, "known_limit": "Against 12 measured cases on GaN and SiC, ten of this method's conduction edges were within about 0.8 eV, as often high as low. MgO's was about 3 eV too low, and that of an oxide of Al and Ti 1.5 eV too high. So a change in the barrier for electrons between insulators was no better than predicting none.", "caveats": ["By our own rule, a cell is partly crystallised if its cations' strongest Bragg peak is over half a perfect crystal's. Glassy ones have 0.15 to 0.4 of it, and some lie between.", "The hybrid's gaps of these glasses can miss those of real films by about 2 eV either way. Silica's is 9.9 eV against a measured 8.9 (Afanas'ev and Stesmans, 2000), and MgO's barriers on GaN are 2.3 eV for holes and 0.1 for electrons, against a measured 1.2 and 2.8 (Supardan and colleagues, 2019)."], "quench_ps": 14.4, "partly_crystallised": false, "density_g_cm3": 7.094, "optical_permittivity_zz": 3.621, "gap_ev": {"r2scan": 4.65, "hse06": 5.66, "dielectric_dependent_pbe0": 6.647, "dielectric_dependent_pbe0_with_vibrations": 6.267}, "cations": {"Hf": {"anions_around": 5.875, "median_bond_angstrom": 2.082}, "Mg": {"anions_around": 4.812, "median_bond_angstrom": 2.032}}, "largest_force_left_ev_angstrom": 0.048, "structure_from_learned_potential": {"lattice_angstrom": [[11.025, 0.0, 0.0], [0.0, 11.025, 0.0], [0.0, 0.0, 11.025]], "sites_fractional": [["O", 0.3468, 0.8212, 0.6894], ["Hf", 0.5278, 0.4561, 0.7779], ["Hf", 0.7523, 0.8047, 0.0043], ["O", 0.0408, 0.9748, 0.3007], ["Hf", 0.2769, 0.6879, 0.0557], ["O", 0.9431, 0.591, 0.8293], ["O", 0.3605, 0.3792, 0.7437], ["Hf", 0.9344, 0.4171, 0.7663], ["O", 0.8779, 0.6939, 0.3163], ["O", 0.601, 0.8922, 0.7079], ["Hf", 0.3502, 0.4039, 0.5482], ["O", 0.8995, 0.3437, 0.9341], ["O", 0.1284, 0.4161, 0.0537], ["O", 0.966, 0.29, 0.6306], ["Mg", 0.1167, 0.2101, 0.7055], ["Hf", 0.272, 0.9387, 0.7938], ["O", 0.2677, 0.2457, 0.9231], ["O", 0.1103, 0.3872, 0.7857], ["Hf", 0.7822, 0.8476, 0.2988], ["O", 0.9192, 0.478, 0.1931], ["O", 0.5459, 0.5617, 0.2374], ["Hf", 0.6248, 0.0553, 0.8124], ["O", 0.0786, 0.7386, 0.4712], ["Mg", 0.3892, 0.2015, 0.8032], ["O", 0.4254, 0.0336, 0.8695], ["O", 0.7421, 0.4688, 0.3711], ["O", 0.8203, 0.2248, 0.1752], ["O", 0.2703, 0.0992, 0.6956], ["O", 0.0607, 0.0898, 0.8323], ["O", 0.7162, 0.4394, 0.7597], ["Hf", 0.7086, 0.4695, 0.5548], ["Mg", 0.5289, 0.7757, 0.8272], ["Mg", 0.8593, 0.1608, 0.5731], ["O", 0.8751, 0.681, 0.0704], ["O", 0.4074, 0.7958, 0.1522], ["O", 0.2545, 0.0097, 0.0562], ["O", 0.1961, 0.6225, 0.8887], ["Mg", 0.7979, 0.6489, 0.7419], ["O", 0.6268, 0.8209, 0.3979], ["Hf", 0.5082, 0.7266, 0.2857], ["Mg", 0.7189, 0.3354, 0.9406], ["O", 0.6927, 0.1571, 0.9424], ["O", 0.2704, 0.5677, 0.5901], ["O", 0.8982, 0.8705, 0.9144], ["O", 0.5981, 0.3107, 0.2204], ["Mg", 0.5713, 0.1665, 0.541], ["Hf", 0.9774, 0.3263, 0.1067], ["O", 0.4308, 0.2521, 0.4651], ["Mg", 0.926, 0.0895, 0.2301], ["Hf", 0.0436, 0.9157, 0.4672], ["Hf", 0.0269, 0.7253, 0.9115], ["O", 0.3762, 0.3171, 0.1774], ["Hf", 0.4253, 0.9556, 0.0408], ["Mg", 0.9405, 0.6253, 0.4781], ["O", 0.0071, 0.0385, 0.5979], ["Hf", 0.2368, 0.4186, 0.9102], ["O", 0.8696, 0.8093, 0.6708], ["O", 0.7186, 0.2846, 0.532], ["Mg", 0.1731, 0.0565, 0.2097], ["Mg", 0.6902, 0.1026, 0.1084], ["O", 0.0963, 0.3143, 0.2733], ["O", 0.457, 0.0197, 0.5206], ["O", 0.1994, 0.2727, 0.5394], ["O", 0.6891, 0.6633, 0.5878], ["Mg", 0.232, 0.4202, 0.2145], ["Hf", 0.2164, 0.6189, 0.4185], ["O", 0.6311, 0.1373, 0.3669], ["O", 0.8397, 0.9207, 0.4542], ["Hf", 0.0503, 0.3281, 0.4424], ["O", 0.5477, 0.1852, 0.7181], ["O", 0.9085, 0.2088, 0.3993], ["Hf", 0.462, 0.1912, 0.2794], ["Hf", 0.7407, 0.2773, 0.3371], ["Mg", 0.1499, 0.1299, 0.9757], ["Hf", 0.7149, 0.841, 0.5806], ["Hf", 0.9473, 0.9688, 0.7607], ["Hf", 0.508, 0.4279, 0.1078], ["O", 0.1074, 0.7513, 0.0697], ["O", 0.3019, 0.4583, 0.3838], ["O", 0.0598, 0.5048, 0.4349], ["O", 0.526, 0.4566, 0.587], ["Hf", 0.3034, 0.1061, 0.5044], ["O", 0.2206, 0.9441, 0.4937], ["O", 0.7985, 0.9656, 0.1641], ["Mg", 0.2977, 0.6563, 0.7402], ["O", 0.46, 0.6137, 0.8023], ["O", 0.5154, 0.0678, 0.1528], ["O", 0.6735, 0.7468, 0.175], ["O", 0.3743, 0.7271, 0.4077], ["Hf", 0.7609, 0.5665, 0.1954], ["O", 0.7861, 0.0528, 0.7082], ["O", 0.5278, 0.3634, 0.9347], ["O", 0.3547, 0.5223, 0.0427], ["O", 0.6914, 0.7056, 0.8741], ["Mg", 0.0168, 0.6403, 0.1883], ["O", 0.2999, 0.1083, 0.3182], ["O", 0.6912, 0.4709, 0.0643], ["Mg", 0.3816, 0.86, 0.5233], ["O", 0.1988, 0.613, 0.2284], ["O", 0.3517, 0.8138, 0.9279], ["O", 0.1068, 0.8484, 0.7953], ["O", 0.6037, 0.9161, 0.9641], ["O", 0.0463, 0.1511, 0.1118], ["O", 0.8763, 0.5235, 0.6102]]}, "structure_after_r2scan": {"lattice_angstrom": [[11.053, -0.111, 0.0], [-0.111, 11.013, -0.062], [0.0, -0.062, 10.956]], "sites_fractional": [["O", 0.3337, 0.8265, 0.689], ["Hf", 0.5274, 0.4603, 0.7772], ["Hf", 0.7511, 0.8059, 0.0062], ["O", 0.0341, 0.9677, 0.2979], ["Hf", 0.2773, 0.6876, 0.0568], ["O", 0.9456, 0.5913, 0.8311], ["O", 0.3626, 0.3766, 0.7411], ["Hf", 0.938, 0.4164, 0.7674], ["O", 0.8788, 0.6967, 0.3198], ["O", 0.5963, 0.8876, 0.7054], ["Hf", 0.3507, 0.405, 0.5477], ["O", 0.8973, 0.3433, 0.9324], ["O", 0.1308, 0.4109, 0.0511], ["O", 0.9649, 0.2876, 0.6295], ["Mg", 0.1154, 0.2067, 0.7026], ["Hf", 0.2688, 0.943, 0.8004], ["O", 0.2729, 0.2479, 0.9243], ["O", 0.1121, 0.3859, 0.7858], ["Hf", 0.7855, 0.8501, 0.2999], ["O", 0.9212, 0.4823, 0.1876], ["O", 0.5461, 0.5611, 0.2419], ["Hf", 0.6234, 0.0542, 0.8094], ["O", 0.0808, 0.7379, 0.4717], ["Mg", 0.3937, 0.2029, 0.8041], ["O", 0.4296, 0.0344, 0.8688], ["O", 0.7455, 0.4679, 0.3701], ["O", 0.8216, 0.2259, 0.174], ["O", 0.2709, 0.0985, 0.6959], ["O", 0.0605, 0.0924, 0.8339], ["O", 0.7142, 0.4417, 0.7598], ["Hf", 0.7096, 0.468, 0.5553], ["Mg", 0.5302, 0.7745, 0.8317], ["Mg", 0.8591, 0.1544, 0.57], ["O", 0.8787, 0.6873, 0.0703], ["O", 0.41, 0.7969, 0.1541], ["O", 0.2535, 0.0057, 0.0441], ["O", 0.1937, 0.6225, 0.8933], ["Mg", 0.8002, 0.6457, 0.7431], ["O", 0.6303, 0.82, 0.3999], ["Hf", 0.5099, 0.7268, 0.2875], ["Mg", 0.716, 0.3375, 0.9367], ["O", 0.6901, 0.1574, 0.9413], ["O", 0.2712, 0.5671, 0.5923], ["O", 0.8959, 0.8729, 0.916], ["O", 0.5993, 0.3089, 0.2166], ["Mg", 0.5706, 0.1666, 0.5384], ["Hf", 0.977, 0.3264, 0.1065], ["O", 0.4306, 0.2531, 0.4634], ["Mg", 0.9263, 0.0912, 0.2308], ["Hf", 0.043, 0.9133, 0.4669], ["Hf", 0.0237, 0.7285, 0.9192], ["O", 0.376, 0.3184, 0.1795], ["Hf", 0.4268, 0.954, 0.0399], ["Mg", 0.9413, 0.6248, 0.4813], ["O", 0.0126, 0.0388, 0.599], ["Hf", 0.2405, 0.4193, 0.9093], ["O", 0.8742, 0.8068, 0.6686], ["O", 0.7197, 0.2839, 0.5311], ["Mg", 0.1704, 0.0439, 0.2036], ["Mg", 0.6888, 0.1051, 0.1085], ["O", 0.0895, 0.3194, 0.2729], ["O", 0.4546, 0.0226, 0.517], ["O", 0.1987, 0.2714, 0.538], ["O", 0.6922, 0.6609, 0.5876], ["Mg", 0.2311, 0.4192, 0.2138], ["Hf", 0.2173, 0.6177, 0.4208], ["O", 0.6289, 0.1374, 0.3639], ["O", 0.8387, 0.9261, 0.4576], ["Hf", 0.0491, 0.3274, 0.4446], ["O", 0.551, 0.1847, 0.7165], ["O", 0.907, 0.2045, 0.3972], ["Hf", 0.4598, 0.1915, 0.2779], ["Hf", 0.7403, 0.2768, 0.3361], ["Mg", 0.1519, 0.1354, 0.9766], ["Hf", 0.7167, 0.8391, 0.5827], ["Hf", 0.9487, 0.9679, 0.7625], ["Hf", 0.508, 0.4282, 0.1091], ["O", 0.1115, 0.7564, 0.075], ["O", 0.2995, 0.4577, 0.3835], ["O", 0.0589, 0.504, 0.439], ["O", 0.5269, 0.4577, 0.5856], ["Hf", 0.3016, 0.1063, 0.5021], ["O", 0.2194, 0.9442, 0.4847], ["O", 0.795, 0.9679, 0.1645], ["Mg", 0.2938, 0.6614, 0.7428], ["O", 0.4554, 0.6151, 0.8013], ["O", 0.5141, 0.0684, 0.1516], ["O", 0.6762, 0.7454, 0.1764], ["O", 0.3756, 0.7273, 0.4091], ["Hf", 0.7631, 0.5664, 0.197], ["O", 0.7859, 0.0459, 0.7059], ["O", 0.5259, 0.3648, 0.9326], ["O", 0.3571, 0.5235, 0.0448], ["O", 0.6919, 0.7038, 0.8743], ["Mg", 0.0186, 0.6455, 0.1928], ["O", 0.2959, 0.1074, 0.313], ["O", 0.6913, 0.4728, 0.064], ["Mg", 0.3798, 0.8625, 0.5252], ["O", 0.1982, 0.6117, 0.2294], ["O", 0.3545, 0.8108, 0.9268], ["O", 0.1033, 0.851, 0.8012], ["O", 0.6027, 0.9129, 0.9638], ["O", 0.0479, 0.1501, 0.1132], ["O", 0.8773, 0.5208, 0.6118]]}, "run_times": ["r²SCAN and HSE06 on the channel's crystal in our DFT code (4 atoms): 11 s on 16 vCPUs (Intel Xeon).", "melt, quench and vibrations of the glass with PET-MAD, 6 runs (104 atoms): 1,534 to 2,556 s each on 4 vCPUs (AMD EPYC).", "r²SCAN relaxation of the glass in our DFT code, 6 runs (104 atoms): 89 to 651 s each on 16 vCPUs (AMD EPYC, Intel Xeon).", "levels of the glass in our DFT code, once with HSE06 and twice with dielectric-dependent PBE0, 6 runs (104 atoms): 507 to 1,567 s each on 16 vCPUs (AMD EPYC, Intel Xeon).", "melt and quench of the insulator on the channel with PET-MAD, 10 runs (294 atoms): 1,139 to 3,382 s each on 16 vCPUs (AMD EPYC).", "r²SCAN relaxation of the stack in our DFT code, 10 runs (384 atoms): 464 to 946 s each on 16 vCPUs (AMD EPYC, Intel Xeon)."]}